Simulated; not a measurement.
{"film": "amorphous In–Ga–Zn oxide (In:Ga:Zn = 1:2:1)", "defect": "one N in place of an O", "series": "N atoms in place of O in amorphous In–Ga–Zn oxide (In:Ga:Zn = 1:2:1), from site to site", "method": "Plane-wave PAW DFT in our DFT code, at the one k-point (¼, ¼, ¼) and at the film's own fixed lattice. r²SCAN found the structures, with the middle of a smooth cutoff at 330 eV in the searches and then at 540 eV. HSE06, DD-PBE0 and HISS are single points at those structures, at 510 eV. DD-PBE0 has 1/ε∞ = 0.287 of exact exchange, by the film's calculated ε∞, and HISS is a double range-separated hybrid. An even number of electrons was relaxed without spin, and then tested for a lower magnetic state in r²SCAN, but not in the hybrids. \"HSE06, relaxed\" is no single point, but has each structure converged again in HSE06. At each charge DFT relaxed starting structures about the site. Where a first round of those gave a form of the wanted sort, with an even number of electrons, a learned potential proposed more. The lowest form of that sort was taken, which needn't be the lowest in the cell. Where hops were searched, it then settled, step by step, into any lower minimum that it reaches with its charge kept, either over less than 0.2 eV or, if that minimum is no hop away, by a way no higher than its lowest hop. The film wasn't annealed about it. At −1 it's the ion N³⁻ at the chosen O's site, or within 2.5 Å of it. At 0 that N has one hole, and at +1 it's bonded to a neighbouring O, wherever the two then lie. A lone N with two holes, or one that is bonded to several O, wasn't searched. A single hole counts as trapped if two atoms have at least 0.45 of its spin in r²SCAN, by Hirshfeld's moments. r²SCAN tends to spread a hole, and to distort the film too little about it. It may find none where a hybrid would, and the hybrids' single points may bind one too weakly. That, or a missed form, would make the correlation energy U too low. A formation energy has the Fermi level at the same method's conduction edge, counts N from ½N₂ and O from ½O₂ at rest, and has Kumagai and Oba's correction for a charge's images. A level (q/q′) is the Fermi level at which those charges' lowest forms tie. Unless they say otherwise, levels are counted from the same method's conduction edge in the perfect cell, with its atoms at rest, so a positive one is in the band. The valence edge is that cell's highest filled level, and a level under it means that the holes would rather be in the band. Two charges' forms may lie at different places, and what is calculated from both then includes the energy of that move. The edges are from a 2×2×2 mesh through Γ. Electrons that spread over more than a quarter of the atoms are the band's, and give no value. Atoms' charges and spins, lengths and harmonic wavenumbers are r²SCAN's, the last with all but the defect's own atoms held. A free energy adds the ideal gases, those atoms' modes and an O₂'s spin states, less the chosen O's three modes for each O of the film that those atoms include or replace, and no other change in the film's vibrations or edges. To see whether the glass itself had relaxed, each of r²SCAN's forms was undone and relaxed, which can miss a gain. A form one hop away wasn't, and may include one. It's the end of a hop that was recorded, and others may end lower. In, Ga and Zn count as bonded to O, F or N within 2.65, 2.35 and 2.5 Å, and to Cl within 0.35 more. Two anions are bonded within 2.1 Å, or 2.3 with Cl. A metal's count of O leaves out an added O₂. Its bond to O is broken or made if it passes that length by 0.15 Å on both sides. Coordinates are in Å from the middle of the defect's anions, or from the O that has most of a lone hole, as are a form's distances to the chosen site and to other forms. The film's change leaves out any atom that is added or taken out, with its bonds.", "film's_making": "The film is modelled by 8 cubic, periodic and stoichiometric cells of 171 atoms, with no surface and no hydrogen of their own. A learned potential cooled each from a melt, at 10 K/ps from 1,900 to 700 K, at no pressure. r²SCAN relaxed the cells to zero pressure, though a cube keeps a shear stress of about 1 GPa, and aged them: it put a vacancy (neutral, and +2) or a proton at each O, or a hydride beside each metal atom, relaxed, undid that and relaxed again, and kept any form that was over 0.04 eV lower with no O–O or metal–metal bond. A wider search can still find lower ones. A sputtered or ALD film isn't made so, and its structure may differ.", "known_errors": "At 30 sites of ten such defects in three compositions, r²SCAN's search was repeated with up to twice the starts and other random shakes. Of their 55 forms, 51 kept their energy within 0.05 eV. The other four differed by 0.3 to 0.5 eV (20 to 35% of r²SCAN's mean gap), two each way, so a search can miss a lower form. In cells four times as large, relaxed again in r²SCAN at the lower cutoff and with no new search, 55 formation energies moved by 0.13 eV, and 39 levels by 0.12 (root mean squares; both about 9% of that gap). Those of charged added O, of two holes and of two trapped electrons moved by up to 0.5. At the same structures, 16 r²SCAN levels differed in VASP by 0.04 eV, and 47 formation energies by 0.08 (root mean squares; 3 and 6% of that gap). From each method's conduction edge, 27 two-electron levels of added O, and of N, F or Cl in an O's place, lay on average 0.60 eV higher in r²SCAN than in the RPA with G₀W₀'s edge, and 0.42 higher in HSE06 (20 and 14% of G₀W₀'s gap). DD-PBE0's and HISS's differed from the RPA's by 2 and 4% of it (root mean squares).", "lab_check": "No energy or level of this defect in an amorphous film was compared with a measurement, so those and their trends with composition are unchecked. In crystals, the enthalpies of making Zn₃N₂, GaN and InN from their metals' oxides and N₂, with O₂ given off, were compared with measured ones, at 298 K and with r²SCAN's harmonic modes. HSE06's were 8% too low (0.39 eV for each N; a root mean square), which misses our bar of 0.2 eV, DD-PBE0's 8%, r²SCAN's 6% and HISS's 3%. HSE06's changes between metals were off by 22% of the measured changes, within our bar of 50%. In crystalline ZnO, the (0/−1) level's depth under the conduction edge was compared with a measured optical threshold. HSE06's was 45% too shallow (0.95 eV), which misses our bar of 0.3 eV, r²SCAN's 72%, DD-PBE0's 30% and HISS's 27%, though a threshold can overstate a level's depth. There HSE06 puts most of the neutral form's hole on N, as is observed. The level's change between oxides is unchecked. HSE06's gap of amorphous InGaZnO₄ is 21% under measured ones, and DD-PBE0's and HISS's are 8 to 9% over.", "cell": {"atoms": "In18 Ga36 Zn18 O99", "side_Å": 12.86, "film's_density_g/cm³": 5.66}, "site": "cell 1, site 136 (Ga3), an O that was chosen at random, apart from its cell's others", "that_O_in_the_perfect_film": {"its_metals_(and_how_many_O_each_has)": "Ga at 1.88 Å (5 O), Ga at 1.93 Å (5 O), Ga at 1.98 Å (5 O)", "Bader_charge_e": -1.35, "electron's_potential_energy_over_the_mean_at_O_eV": 0.25, "atoms_within_3.5_Å_of_it_xyz": "O 0.00 0.00 0.00; Ga -1.77 0.26 -0.55; Ga 1.65 0.57 0.82; Ga 0.98 -1.07 -1.35; Zn -0.85 0.02 2.37; O 2.42 -1.00 -0.10; O 0.89 1.01 2.50; O -0.39 -2.21 -1.74; O -2.52 0.09 1.37; O -1.56 0.37 -2.39; O 2.08 1.99 -0.36; O 1.38 0.33 -2.54; O -0.12 -1.76 2.45; O -2.53 2.01 -0.31; O -3.04 -1.26 -0.63; Ga 1.76 2.09 -2.18"}, "cell's_gap_eV": {"r²SCAN": 1.49, "HSE06": 2.67, "DD-PBE0": 3.74, "HISS": 3.58, "HSE06, relaxed": 2.74}, "calculated_static_permittivity_in_the_correction": 12.2, "charges": [{"charge": "+1", "starting_structures": "33, of which 2 shared their charge with a band, or had no bond to hold it", "it_is": "N bonded to an O", "bonds": ["O–N at 1.521 Å"], "its_anions": [{"atom": "O", "its_metals_(and_how_many_O_each_has)": "Ga at 1.94 Å (4 O), Zn at 2.16 Å (4 O)", "Bader_charge_e": -0.89}, {"atom": "N", "its_metals_(and_how_many_O_each_has)": "Ga at 1.96 Å (3 O), Ga at 2.04 Å (4 O), Ga at 2.06 Å (4 O)", "Bader_charge_e": -0.92}], "from_the_chosen_site_Å": 1.29, "film's_change": {"furthest_move": "O by 1.41 Å", "move_over_0.5_Å": "3 O, 3 Zn and 2 Ga", "bonds_broken": "3 Ga–O and 3 Zn–O", "bonds_made": "3 Ga–O and 4 Zn–O"}, "atoms_within_3.5_Å_xyz": "O 0.14 0.71 -0.24; N -0.14 -0.71 0.24; Ga 1.07 -0.86 1.77; Ga -2.13 -0.94 -0.18; Ga 0.99 0.91 -1.97; Ga 0.64 -2.14 -1.01; Zn -1.50 2.00 0.33; O 1.13 -0.86 -2.27; O -1.93 -0.75 -2.06; O -2.92 0.78 0.02; O 2.80 -0.25 1.44; O 0.22 -0.07 3.20; O 2.15 -2.54 0.02; O -0.60 2.71 1.85; O -0.31 1.96 -2.85", "its_own_atoms'_wavenumbers_cm⁻¹": [767, 645, 570, 448, 338, 266], "highest_filled_Kohn–Sham_level,_where_it's_over_the_valence_edge_and_lies_at_the_defect,_from_the_conduction_edge_eV": {"HSE06, relaxed": -2.56}, "formation_energy_eV": {"r²SCAN": 5.12, "HSE06": 5.33, "DD-PBE0": 5.85, "HISS": 6.11, "HSE06, relaxed": 5.34}, "of_which_the_images'_correction_in_r²SCAN_eV": 0.08, "to_add_for_a_free_energy_eV": {"against": "1 bar of N₂ and 0.2 bar of O₂"}}, {"charge": "0", "starting_structures": "8, of which 1 shared their charge with a band, or had no bond to hold it and 1 spread the hole over many atoms", "its_anions": [{"atom": "N", "its_metals_(and_how_many_O_each_has)": "Ga at 1.93 Å (4 O), Ga at 1.96 Å (4 O), Ga at 2.01 Å (4 O), Zn at 2.49 Å (4 O)", "Bader_charge_e": -1.21, "spin": 0.77}], "atoms_with_at_least_0.1_of_the_hole's_spin": [{"atom": "N", "its_metals_(and_how_many_O_each_has)": "Ga at 1.93 Å (4 O), Ga at 1.96 Å (4 O), Ga at 2.01 Å (4 O), Zn at 2.49 Å (4 O)", "Bader_charge_e": -1.21, "spin": 0.77, "is_the_defect's_own_atom": true}], "from_the_chosen_site_Å": 0.01, "film's_change": {"furthest_move": "O by 0.11 Å"}, "atoms_within_3.5_Å_xyz": "N 0.00 0.00 0.00; Ga -1.83 0.25 -0.56; Ga 1.68 0.55 0.87; Ga 1.00 -1.10 -1.35; Zn -0.86 0.07 2.33; O 2.48 -1.05 -0.10; O 2.07 1.97 -0.36; O 0.90 1.03 2.54; O -0.38 -2.24 -1.77; O -1.58 0.38 -2.40; O 1.38 0.32 -2.54; O -0.14 -1.73 2.34; O -2.57 0.09 1.39; O -2.57 2.01 -0.31; O -3.06 -1.26 -0.63; Ga 1.76 2.08 -2.19", "formation_energy_eV": {"r²SCAN": 4.6, "HSE06": 4.68, "DD-PBE0": 4.69, "HISS": 4.77, "HSE06, relaxed": 4.68}}, {"charge": "−1", "starting_structures": "34", "it_is": "a nitride ion", "its_anions": [{"atom": "N", "its_metals_(and_how_many_O_each_has)": "Ga at 1.84 Å (3 O), Ga at 1.87 Å (4 O), Ga at 1.88 Å (3 O), Zn at 2.08 Å (4 O)", "Bader_charge_e": -1.65}], "from_the_chosen_site_Å": 0.41, "film's_change": {"furthest_move": "Ga by 1.44 Å", "move_over_0.5_Å": "2 Ga and 2 O", "bonds_broken": "3 Ga–O and 1 Zn–O", "bonds_made": "2 Ga–O and 2 Zn–O"}, "atoms_within_3.5_Å_xyz": "N 0.00 0.00 0.00; Ga 0.97 1.48 0.50; Ga -1.69 0.08 -0.80; Ga 1.12 -1.09 -1.04; Zn -0.61 -0.22 1.97; O -2.48 -0.10 1.18; O 1.20 1.02 2.31; O -0.01 -2.34 -1.84; O -1.37 0.18 -2.64; O 2.31 1.80 -0.71; O 0.11 -2.01 2.25; O 1.81 -0.14 -2.52; O -2.52 1.81 -0.61; O 2.79 -1.60 -0.32; O -2.83 -1.50 -0.87; O 0.23 3.21 0.90", "its_own_atoms'_wavenumbers_cm⁻¹": [782, 682, 465], "highest_filled_Kohn–Sham_level,_where_it's_over_the_valence_edge_and_lies_at_the_defect,_from_the_conduction_edge_eV": {"HSE06": -2.09, "DD-PBE0": -3.13, "HISS": -2.94, "HSE06, relaxed": -2.16}, "formation_energy_eV": {"r²SCAN": 3.69, "HSE06": 3.45, "DD-PBE0": 3.03, "HISS": 3.22, "HSE06, relaxed": 3.42}, "of_which_the_images'_correction_in_r²SCAN_eV": 0.12, "to_add_for_a_free_energy_eV": {"against": "1 bar of N₂ and 0.2 bar of O₂", "100 °C": -0.03}}], "between_the_charges'_forms_in_r²SCAN_Å": {"+1 and 0": 1.3, "+1 and −1": 1.3, "0 and −1": 0.4}, "levels_from_the_conduction_edge_eV": {"(+1/−1)": {"r²SCAN": -0.71, "HSE06": -0.94, "DD-PBE0": -1.41, "HISS": -1.45, "HSE06, relaxed": -0.96}, "(+1/0)": {"r²SCAN": -0.52, "HSE06": -0.65, "DD-PBE0": -1.16, "HISS": -1.34, "HSE06, relaxed": -0.66}, "(0/−1)": {"r²SCAN": -0.91, "HSE06": -1.23, "DD-PBE0": -1.66, "HISS": -1.56, "HSE06, relaxed": -1.26}}, "those_levels_over_the_valence_edge_eV": {"(+1/−1)": {"r²SCAN": 0.78, "HSE06": 1.74, "DD-PBE0": 2.33, "HISS": 2.14, "HSE06, relaxed": 1.78}, "(+1/0)": {"r²SCAN": 0.98, "HSE06": 2.03, "DD-PBE0": 2.58, "HISS": 2.25, "HSE06, relaxed": 2.07}, "(0/−1)": {"r²SCAN": 0.58, "HSE06": 1.44, "DD-PBE0": 2.08, "HISS": 2.02, "HSE06, relaxed": 1.48}}, "correlation_energy_U,_the_second_electron's_level_less_the_first's_eV": {"r²SCAN": -0.39, "HSE06": -0.59, "DD-PBE0": -0.5, "HISS": -0.22, "HSE06, relaxed": -0.6}, "stablest_of_these_charges_at_the_conduction_edge,_before_any_hop": {"r²SCAN": "−1", "HSE06": "−1", "DD-PBE0": "−1", "HISS": "−1", "HSE06, relaxed": "−1"}, "those_methods_agree_on_it": true, "formation_energy_of_this_site's_bare_vacancy,_before_any_settling_elsewhere,_by_charge_eV": {"+2": {"r²SCAN": 3.21, "HSE06": 3.43, "DD-PBE0": 4.38, "HISS": 4.41, "HSE06, relaxed": 3.51}, "0": {"r²SCAN": 4.09, "HSE06": 3.95, "DD-PBE0": 4.02, "HISS": 4.34, "HSE06, relaxed": 3.94}}, "energy_of_filling_it_from_½N₂,_with_electrons_at_the_conduction_edge_eV": {"from charge 0 to −1": {"r²SCAN": -0.4, "HSE06": -0.49, "DD-PBE0": -0.99, "HISS": -1.13, "HSE06, relaxed": -0.53}, "from charge +2 to −1": {"r²SCAN": 0.48, "HSE06": 0.02, "DD-PBE0": -1.34, "HISS": -1.19, "HSE06, relaxed": -0.09}}, "notes": ["At charge −1, the film doesn't go back once the defect is undone, but in r²SCAN stays 0.17 eV over where it began."], "note_on_the_runs": "A run of rough relaxations has up to four, with the time of all and the steps of the longest.", "run_times": ["rough r²SCAN relaxations of a search, in our DFT code, 42 runs (171 atoms): 92 to 2,959 s each on 4 vCPUs (AMD EPYC, Intel Xeon).", "relaxations with a learned potential, and not DFT, 2 runs (171 atoms): 3 to 6 s each on one shared H100.", "r²SCAN relaxation and single point, in our DFT code, 4 runs (171 atoms): 333 to 943 s each on 8 vCPUs (AMD EPYC, Intel Xeon).", "single points in HSE06, DD-PBE0, HISS, with the search for lower states, in our DFT code, 3 runs (171 atoms): 42 to 93 s each on one H100.", "HSE06 relaxation and single point, in our DFT code, 3 runs (171 atoms): 29 to 75 s each on one H100.", "r²SCAN force constants by finite differences, in our DFT code, 3 runs (171 atoms): 210 to 1,285 s each on 8 vCPUs (AMD EPYC, Intel Xeon).", "the molecule N₂ in each method, with its modes, in our DFT code (2 atoms): 206 s on 8 vCPUs (AMD EPYC).", "the molecule O₂ in each method, in our DFT code (2 atoms): 88 s on one H200.", "rough r²SCAN relaxations of a search, in our DFT code (171 atoms): 63 s on 8 vCPUs (AMD EPYC).", "r²SCAN relaxation and single point, in our DFT code (171 atoms): 17 s on one H200.", "single points in HSE06, DD-PBE0, HISS, with the search for lower states, in our DFT code (171 atoms): 40 s on one H200.", "HSE06 relaxation and single point, in our DFT code (171 atoms): 20 s on one H200.", "single points in r²SCAN, HSE06, DD-PBE0, HISS, with the search for lower states, in our DFT code (171 atoms): 133 s on one H200.", "single points in HSE06, with the search for lower states, in our DFT code (171 atoms): 36 s on one H200."]}